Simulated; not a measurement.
{"formula": "HfZrO4", "space_group": "P2_1", "property": "point defect", "of": {"defect": "Sb on Zr's site"}, "method": {"name": "r²SCAN supercell at one k-point, searched from several starting structures in PBEsol, corrected for its size, and set against HSE06's band edges, with the energies of the states that are stable or nearly so from a larger supercell of 192 atoms", "program": "VASP 6.6.1, with our DFT code for the band edges and the permittivity, and pydefect 0.10.1 for the correction", "known_error": "Twenty donors' levels were 0.15 eV from measured ones on average, but the seven deeper than 0.1 eV were 0.4 off and the worst 1.4; formation energies were 0.5 eV off for Schottky and Frenkel pairs, nearly all in halides, and a like calculation of neutral oxygen vacancies was 0.8 eV off; those tests had no larger supercell."}, "notes": ["Charges from +1 to −1 were calculated, in a supercell of 96 atoms whose images lie 10.5 Å apart. There, at one mean-value k-point, away from Γ, VASP relaxed 21 defect structures with PBEsol, and then, with r²SCAN, the best at each charge that the defect held. A relaxation stops, often at its first step in the second functional, once it is predicted to gain under 4 meV more in the first or 8 meV in the second, and that gain is counted. One that runs out of steps may have up to 50 meV left. The size correction (after Kumagai and Oba) uses a static permittivity of 20 to 26 by axis.", "The remaining notes are on the crystal's structure and ground state.", "The gap in r²SCAN is typically 20 to 30% too narrow, by our tests."], "caution": "Some of these results are doubtful; see the notes after them.", "values": {"host_band_gap_eV": 5.71, "stable_charges": [1, -1], "transition_levels": [{"charges": "+1/-1", "above_valence_band_eV": 3.15, "below_conduction_band_eV": 2.56}], "formation_energy_with_fermi_level_at_valence_band_top_eV": {"+1": -2.16, "0": 1.24, "-1": 4.13}, "formation_energy_with_fermi_level_in_mid_gap_eV": 0.69, "growth_for_these_energies": {"favours_the_defect": "most", "chemical_potentials_from_elements_at_0_K_eV": {"Sb": -0.57, "Zr": -7.3}, "in_equilibrium_with": ["the phases into which the crystal would decompose, in its place", "solid ZrO₂ from the Materials Project", "solid SbO₂ from the Materials Project"]}, "capture_of_a_carrier": {"charge_before": -1, "captures": "hole", "zero_phonon_line_eV": 2.9, "relaxation_energy_eV": 1.01, "mean_phonon_energy_meV": 63, "huang_rhys_factor": 16.1, "classical_barrier_to_nonradiative_capture_eV": 0.88, "emission_peak_if_radiative_eV": 1.89, "emission_width_at_300_K_eV": 0.65}}, "structure": {"cell": {"a": 5.051, "b": 5.078, "c": 5.267, "beta": 90.03}, "sites": [["Hf", "2a", 0.2324, 0, 0.032], ["Zr", "2a", 0.2341, 0.5011, 0.4687], ["O", "2a", 0.0367, 0.2498, 0.7327], ["O", "2a", 0.0386, 0.7501, 0.7709], ["O", "2a", 0.428, 0.1387, 0.3662], ["O", "2a", 0.4338, 0.6433, 0.133]], "relaxed_in": "r²SCAN", "starting_structure": "an ordered model of a disordered alloy, made by putting other elements into a structure from the Materials Project or the Crystallography Open Database and relaxing it with the learned potential PET-OMat"}, "ground_state": {"method": "r²SCAN", "program": "our DFT code", "energy_above_hull_meV_per_atom": 19, "magnetic_order": "none"}, "notes_on_the_results": {"notes": ["Aligned by the mean electrostatic potential, HSE06's valence-band top lies 0.72 eV below r²SCAN's, and its conduction-band bottom 0.42 eV above r²SCAN's, whose gap is 4.57 eV with the supercell's settings. These values leave out spin–orbit coupling, which narrows the ground state's gap by 0.03 eV. Unless it is said below, a deep level stays put while those edges move, so its depth changes by that edge's shift.", "With r²SCAN, VASP also relaxed the states that are stable or nearly so in a larger supercell, of 192 atoms whose images lie 14.3 Å apart, and corrected them likewise. That changed their energies by 0.00 eV at +1, 0.00 eV at 0 and −0.04 eV at −1. The results include those changes, while the structures, the relaxation that follows a capture and any other state's energy are the first cell's. Counting from the valence-band top, the first cell alone gave (+1/−1) at 3.17 eV.", "The level (+1/−1) takes more than one electron at once (negative U), and there the charge 0 lies 0.25 eV higher.", "At a charge of +1, it has 7 O at 1.97 to 2.37 Å, where Zr had 7 O at 2.04 to 2.26 Å. At a charge of −1, it has 6 O at 2.11 to 2.50 Å, where Zr had 7 O at 2.04 to 2.26 Å (of which 1 O is now 2.58 Å away).", "These energies put the crystal 19 meV per atom above its competing phases of other formulas, which is within the functional's error, so it is taken as level with them, which narrows the chemical potentials' range or fixes them.", "At a charge of −1 the defect can capture a hole from the valence-band top, which frees 2.90 eV. The atoms then move, by 1.9 amu^½ Å in mass-weighted distance, and give 1.01 eV to phonons, so the emission peaks at 1.89 eV. Of that relaxation, 0.30 eV is the correction for the cell's size, mostly for the ions' polarisation beyond it. The motion and its forces are only those within the cell. By the forces that set off that motion, the phonons' mean energy is 63 meV, and so the Huang–Rhys factor is 16. That makes the band 0.59 eV wide at half its height in the cold, and 0.65 eV at 300 K. The two states' parabolas cross 0.88 eV up, which is the classical barrier to capture without light. Any error in HSE06's gap passes into these energies. This capture is at the level (0/−1), 2.90 eV above the valence-band top and 2.81 eV below the conduction-band bottom. That isn't among the levels above, since the state at a charge of 0 misses being stable by 0.25 eV where it comes nearest. In that state, with one unpaired electron and 47% of the atoms' spin on one Sb and one O, it has 6 O at 2.05 to 2.28 Å, where Zr had 7 O at 2.04 to 2.26 Å (of which 1 O is now 2.51 Å away). Stiff modes rule the phonons' mean energy, so the Huang–Rhys factor is a lower bound. The hole is taken from its band's edge, though by this method it first traps itself in this crystal, by 0.58 eV, which would lower the zero-phonon line by as much. In our tests in GaN, this method's emission peaks were 0.15 to 0.9 eV too low.", "O₂ is taken as no richer than at 1000 K and 1 bar, and all else is at 0 K. With the Fermi level less than 2.16 eV above the valence-band top, or less than 1.57 eV below the conduction-band bottom, its energy is below zero, so it would form until it had pushed the Fermi level back.", "Only the nearest neighbours are listed, so longer bonds may be left out. HSE06 often makes so wide a gap too narrow, by a few tenths of an eV or, in the widest, by over 2 eV, so levels may lie further from one edge or both than is given, and one just inside the true gap may be missed. The edges' error also passes into the formation energies of charged states, and of those with a shallow or localised carrier.", "The functionals r²SCAN, HSE06 and DD-RSH-CAM agree that this defect can turn positive (a donor level) or negative (an acceptor level), and that it is stable at a charge of +1 and −1. A level counts here however deep it is, and needn't dope the crystal. The one level that can be compared is (+1/−1): r²SCAN, HSE06 and DD-RSH-CAM put it 55%, 56% and 59% of the way up their gaps, and differ by 4% of the gap. These results aren't independent: each hybrid starts from r²SCAN's structures and spins and tries no other charge, and r²SCAN takes HSE06's band edges."]}, "run_times": {"this_property": ["Our DFT code, r²SCAN single point (12 atoms, 90 k-points): 17 s on 4 vCPUs (Intel Xeon Platinum 8488C).", "Our DFT code, HSE06 single point with band energies (12 atoms, 36 k-points, bands at 9 k-points): 2.0 min on 16 vCPUs (AMD EPYC).", "Our DFT code, r²SCAN single point with band energies (12 atoms, 128 k-points, bands at 4 k-points): 21 s on 4 vCPUs (Intel Xeon).", "Our DFT code, r²SCAN DFPT Γ-point phonons, permittivity and Born charges with their ground state (12 atoms, 90 k-points, further k-points of its own for the field's response): 1.8 min on 4 vCPUs (Intel Xeon 6975P-C).", "pydefect, finite-size charge corrections, 23 runs: 2 to 3 s each on 4 vCPUs (AMD EPYC), summing to 63 s.", "Its runs, timed or not, include those on the perfect crystal, and any on an element, but not those behind its hull of competing phases."]}}